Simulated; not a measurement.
{"formula": "C13H13ClFNO6", "space_group": "P2_1", "property": "Bader charges", "method": {"name": "r²SCAN+rVV10, with Bader's analysis of the density", "program": "our DFT code", "known_error": "In our tests on over 100 crystals, our DFT code's and VASP's mean charges of an element differed by 0.01 e in the median, and by about 0.3 e at most, in perchlorates, where our DFT code's match a calculation with all the electrons."}, "notes": ["Sites are numbered by element in the order of the structure's list, and are given only where an element's atoms differ by 0.05 e or more.", "A Bader charge is not an oxidation state: in a salt it's usually smaller, and in an alloy it also counts how the atoms share the space.", "Our own script averages the atoms' charges, and gives any maximum of the density on a bond between two like atoms of a non-metal or metalloid to those atoms.", "The remaining notes are on the crystal's structure and ground state.", "In a crystal of molecules, the gap in r²SCAN+rVV10 was typically 35 to 45% narrower than by G₀W₀ in our tests."], "values": {"mean_charges_e": {"C": 0.39, "H": 0.09, "O": -0.95, "N": 0.44, "Cl": -0.24, "F": -0.67}, "charges_of_unlike_sites_e": {"C1": -0.01, "C2": 0.02, "C3": 0.39, "C4": -0.01, "C5": 0.02, "C6": -0.03, "C7": 1.71, "C8": -0.01, "C9": 0.39, "C10": 0.57, "C11": 0.21, "C12": 1.72, "C13": 0.05, "H1": 0.08, "H2": 0.07, "H3": 0.09, "H4": 0.09, "H5": 0.06, "H6": 0.09, "H7": 0.06, "H8": 0.07, "H9": 0.1, "H10": 0.08, "H11": 0.12, "H12": 0.15, "H13": 0.1, "O1": -0.49, "O2": -1.15, "O3": -1.21, "O4": -0.49, "O5": -1.22, "O6": -1.16}, "mean_basin_volumes_Å3": {"C": 8.9, "H": 6.1, "O": 15.8, "N": 6.6, "Cl": 29.7, "F": 14.0}}, "structure": {"cell": {"a": 9.027, "b": 7.311, "c": 11.208, "beta": 111.8}, "sites": [["C", "2a", 0.0182, 0.0036, 0.4997], ["C", "2a", 0.0353, 0.4777, 0.6322], ["C", "2a", 0.0308, 0.3128, 0.0973], ["C", "2a", 0.0896, 0.5, 0.4385], ["C", "2a", 0.1971, 0.4516, 0.7016], ["C", "2a", 0.2511, 0.4754, 0.5089], ["C", "2a", 0.2661, 0.1399, 0.1753], ["C", "2a", 0.3092, 0.4535, 0.6424], ["C", "2a", 0.3521, 0.9142, 0.8637], ["C", "2a", 0.4297, 0.1228, 0.2849], ["C", "2a", 0.4382, 0.7818, 0.3279], ["C", "2a", 0.4674, 0.7838, 0.7264], ["C", "2a", 0.4865, 0.4405, 0.7189], ["H", "2a", 0.0069, 0.943, 0.8775], ["H", "2a", 0.0539, 0.704, 0.908], ["H", "2a", 0.0476, 0.9747, 0.3187], ["H", "2a", 0.0472, 0.3233, 0.0062], ["H", "2a", 0.0491, 0.5192, 0.3356], ["H", "2a", 0.1444, 0.0239, 0.5532], ["H", "2a", 0.2379, 0.917, 0.7831], ["H", "2a", 0.3348, 0.4731, 0.4602], ["H", "2a", 0.3371, 0.8702, 0.9509], ["H", "2a", 0.4096, 0.0476, 0.8769], ["H", "2a", 0.4001, 0.8195, 0.406], ["H", "2a", 0.4792, 0.1672, 0.6446], ["H", "2a", 0.5046, 0.4165, 0.8194], ["O", "2a", 0.1633, 0.7337, 0.2265], ["O", "2a", 0.1826, 0.2731, 0.1996], ["O", "2a", 0.2263, 0.0482, 0.079], ["O", "2a", 0.3172, 0.6293, 0.1333], ["O", "2a", 0.4075, 0.8931, 0.6415], ["O", "2a", 0.4548, 0.7789, 0.8399], ["N", "2a", 0.2943, 0.7097, 0.2206], ["Cl", "2a", 0.256, 0.4147, 0.8665], ["F", "2a", 0.4101, 0.1415, 0.4007]], "relaxed_in": "r²SCAN+rVV10", "starting_structure": "a measured one from the Crystallography Open Database"}, "ground_state": {"method": "r²SCAN+rVV10", "program": "our DFT code", "energy_above_hull_meV_per_atom": 355, "magnetic_order": "none"}, "notes_on_the_results": {"notes": ["The remaining notes are on the crystal's structure and ground state.", "Its volume ends 6% smaller than in the measured structure from which it began. The calculation leaves out thermal and zero-point expansion."]}, "run_times": {"this_property": ["Our DFT code, r²SCAN+rVV10 single point with Bader charges (70 atoms, 64 k-points): 68 s on 16 vCPUs (Intel Xeon)."]}}